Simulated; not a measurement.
{"formula": "HfPd9Te2", "space_group": "P4/mmm", "property": "relaxed structure and formation energy", "method": {"name": "r²SCAN", "program": "dft", "known_error": "On alloys and other crystals with few anions or none in our tests, it missed measured formation enthalpies by 0.05 eV per atom and volumes by 1.5% on average. Its competing phases and elements may have used any of our builds. Put on one zero, their energies agreed within 0.13 meV per atom in nine of ten, but about one magnetic run in fifty ended in another state."}, "notes": ["A learned potential took the relaxation's first steps, and DFT finished it. No distortion of lower symmetry was looked for, except any that an order of spins or orbitals brings, so the crystal may be unstable against one.", "The values with spin–orbit coupling rest on a further run, with no atom moved. All the others leave it out.", "The hull is built from a list of measured and predicted phases of these elements, in the same method. Most of those were relaxed by a learned potential and then loosely by DFT, which in a few left the potential's cell as it was.", "In our tests the cohesive energies of 22 transition metals missed by 0.4 eV per atom on average, and a compound carries its elements' errors in proportion.", "The states at the Fermi level are averaged over about 0.1 eV.", "A label such as Pd1 counts that element's sites, in the structure's order.", "The formation energy is relative to hcp Hf, fcc Pd (ferromagnetic in r²SCAN, unlike the real metal; the moments lower that metal by about 10 meV per Pd atom) and trigonal Te.", "Our list of phases has no other structure of this formula, so none was compared."], "structure": {"cell": {"a": 4, "c": 12.431}, "sites": [["Hf", "1a", 0, 0, 0], ["Pd", "1c", 0.5, 0.5, 0], ["Pd", "2e", 0, 0.5, 0.5], ["Pd", "2h", 0.5, 0.5, 0.3215], ["Pd", "4i", 0, 0.5, 0.1552], ["Te", "2g", 0, 0, 0.3401]], "relaxed_in": "r²SCAN", "before_relaxation": {"source": "a calculated one from the Alexandria database", "space_group": "P4/mmm", "cell": {"a": 4.032, "c": 12.486}, "sites": [["Hf", "1a", 0, 0, 0], ["Pd", "1c", 0.5, 0.5, 0], ["Pd", "2e", 0, 0.5, 0.5], ["Pd", "2h", 0.5, 0.5, 0.3221], ["Pd", "4i", 0, 0.5, 0.156], ["Te", "2g", 0, 0, 0.3396]]}}, "values": {"formation_energy_eV_per_atom": -0.415, "energy_above_hull_meV_per_atom": 77, "cohesive_energy_eV_per_atom": 4.4, "band_gap_eV": 0.0, "states_at_fermi_level_per_eV_per_atom": 0.57, "unenhanced_sommerfeld_coefficient_mJ_per_K2_per_mol_of_atoms": 1.33, "density_g_per_cm3": 11.62, "volume_Å3_per_atom": 16.58, "magnetic_order": "none", "formation_energy_with_spin_orbit_eV_per_atom": -0.408, "band_gap_with_spin_orbit_eV": 0.0, "states_at_fermi_level_with_spin_orbit_per_eV_per_atom": 0.59, "dimensions_of_bonding": 3, "is_polar": false, "nearest_neighbours_Å": {"Hf–Pd": 2.78, "Pd–Pd": 2.78, "Pd–Te": 2.82}, "neighbours": {"Hf": "12 Pd (8 at 2.78 and 4 at 2.83 Å) [cuboctahedron]", "Pd1": "8 Pd at 2.78 Å and 4 Hf at 2.83 Å [cuboctahedron]", "Pd2": "4 Te at 2.82 Å and 8 Pd (4 at 2.83 and 4 at 2.99 Å)", "Pd3": "4 Te at 2.84 Å and 8 Pd (4 at 2.88 and 4 at 2.99 Å)", "Pd4": "2 Hf at 2.78 Å, 8 Pd (2 at 2.78, 4 at 2.83 and 2 at 2.88 Å) and 2 Te at 3.05 Å", "Te": "12 Pd (4 at 2.82, 4 at 2.84 and 4 at 3.05 Å) [TePd₁₂ cuboctahedron]"}, "lowest_mixture_of_other_formulas": [{"formula": "Pd3Te2", "space_group": "R32", "share_of_atoms": 0.417, "formation_energy_eV_per_atom": -0.398, "structure_is_from": "OQMD"}, {"formula": "HfPd5", "space_group": "Cmmm", "share_of_atoms": 0.333, "formation_energy_eV_per_atom": -0.64, "structure_is_from": "the Materials Project"}, {"formula": "HfPd8", "space_group": "I4/mmm", "share_of_atoms": 0.25, "formation_energy_eV_per_atom": -0.453, "structure_is_from": "Alexandria"}], "energy_above_that_mixture_meV_per_atom": 77}, "notes_on_the_results": {"notes": ["Through their 4 Te, Pd2 and Pd3 each share edges with 12 Pd, and corners with 20 Pd (Pd–Te–Pd 114 to 176°). Through its 2 Te, Pd4 shares edges with 3 Pd, and corners with 16 Pd (Pd–Te–Pd 55 to 176°). That count leaves out Hf.", "No lower state came from starting with parallel or opposed spins."]}, "run_times": {"relaxation_and_ground_state": ["The learned potential PET-MAD, first guess at the structure, which DFT may not use (12 atoms): 8 s on 4 vCPUs (Intel Xeon).", "r²SCAN single point, 10 runs (12 atoms): from 17 s (243 k-points, light settings) to 32 s (243 k-points, spin-polarised, light settings) on 4 vCPUs (Intel Xeon), summing to 4.0 min.", "r²SCAN single point, 5 runs (spin-polarised, light settings): from 12 s (12 atoms, 243 k-points) to 57 s (24 atoms, 100 k-points) on 16 vCPUs (Intel Xeon), summing to 2.8 min.", "r²SCAN relaxation (12 atoms, 243 k-points, 5 steps): 14 s on 16 vCPUs (Intel Xeon).", "r²SCAN single point with band energies (12 atoms, 256 k-points, bands at 115 k-points): 14 s on 16 vCPUs (Intel Xeon).", "r²SCAN single point with density of states (12 atoms, 147 k-points, 1,176-point k-mesh for the density of states): 11 s on 16 vCPUs (Intel Xeon).", "r²SCAN+SOC single point with density of states (12 atoms, 147 k-points, 1,176-point k-mesh for the density of states): 41 s on 16 vCPUs (Intel Xeon).", "Together these used 83 vCPU-minutes."]}}